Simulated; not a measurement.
{"formula": "BaPtS6", "space_group": "P-1", "property": "phonon spectrum", "method": {"name": "harmonic phonons by finite displacements in r²SCAN+rVV10", "program": "Our DFT code for the forces and phonopy 4.13 for the interpolation, with our own scripts for the force constants and sums", "known_error": "In our tests of r²SCAN, 11 of 136 crystals with a measured structure had an imaginary mode, and in 7 crystals whose lowest mode was at 20i to 73i cm⁻¹, VASP's lay within 9 cm⁻¹ of it."}, "notes": ["The force constants are from frozen waves at 8 distinct wavevectors, on a superlattice that is at least 11 Å across.", "The LO–TO splitting is from Born charges and ε∞ found by perturbation theory in our DFT code with r²SCAN.", "The optical frequencies at Γ are without the shift of the longitudinal modes.", "The zone's boundary is listed only where a wave doubles the cell.", "The dispersion's lines are in the reciprocal axes of the conventional cell, and run from Γ up to the wave that doubles the primitive cell. A point with * is interpolated, which is least sure for the lowest branches, and can make a real mode imaginary. At ζ = 0 the longitudinal modes have their shift for that direction.", "A negative frequency is an imaginary one.", "Wavevectors q are in the reciprocal axes of the conventional cell.", "The values leave out spin–orbit coupling.", "The remaining notes are on the crystal's structure and ground state.", "The gap in r²SCAN+rVV10 is typically 20 to 30% too narrow, by our tests."], "caution": "Some of these results are doubtful; see the notes after them.", "values": {"has_imaginary_modes": true, "most_imaginary_frequency_cm-1": -14, "most_imaginary_at": "q = (0, 1/2, 1/2)", "highest_frequency_cm-1": 507, "optical_frequencies_at_gamma_cm-1": [30, 59, 77, 83, 85, 89, 159, 160, 194, 215, 224, 240, 248, 277, 284, 305, 331, 439, 442, 503, 503], "highest_longitudinal_frequency_at_gamma_cm-1": 504, "frequencies_at_zone_boundary_cm-1": {"q = (0, 1/2, 1/2)": [-14, 48, 51, 54, 58, 68, 80, 100, 102, 130, 173, 206, 211, 222, 228, 258, 283, 291, 292, 331, 438, 442, 499, 505], "q = (0, 0, 1/2)": [7, 21, 50, 54, 57, 71, 76, 88, 104, 113, 169, 208, 212, 216, 233, 260, 281, 289, 299, 334, 439, 441, 503, 504], "q = (0, 1/2, 0)": [20, 41, 47, 57, 65, 66, 77, 82, 135, 159, 165, 195, 215, 221, 235, 249, 278, 284, 298, 329, 438, 442, 501, 507], "q = (1/2, 1/2, 0)": [28, 43, 46, 70, 88, 92, 93, 116, 116, 123, 154, 187, 197, 223, 234, 253, 279, 287, 321, 322, 442, 449, 499, 504], "q = (1/2, 0, 1/2)": [31, 46, 54, 60, 71, 80, 90, 99, 116, 119, 128, 178, 211, 231, 240, 255, 288, 289, 322, 322, 441, 449, 500, 502], "q = (1/2, 0, 0)": [33, 39, 52, 54, 61, 87, 92, 102, 119, 121, 158, 180, 194, 233, 242, 250, 280, 292, 322, 324, 442, 449, 499, 504], "q = (1/2, 1/2, 1/2)": [35, 39, 59, 71, 90, 90, 100, 104, 112, 115, 125, 181, 211, 228, 238, 255, 284, 291, 321, 321, 440, 449, 501, 501]}, "dispersion_cm-1": {"(ζ, 0, 0)": {"ζ = 0": [0, 0, 0, 31, 59, 78, 83, 88, 100, 159, 160, 194, 215, 224, 242, 248, 277, 286, 305, 331, 439, 442, 503, 503], "ζ = 1/8*": [10, 14, 32, 36, 59, 81, 85, 87, 101, 156, 160, 190, 209, 229, 241, 249, 277, 287, 306, 332, 440, 442, 503, 503], "ζ = 1/4*": [21, 27, 34, 59, 64, 80, 87, 92, 106, 145, 159, 184, 201, 233, 240, 250, 279, 289, 309, 333, 442, 444, 501, 504], "ζ = 3/8*": [30, 37, 39, 59, 68, 83, 90, 99, 113, 130, 158, 181, 196, 233, 241, 250, 279, 291, 315, 330, 442, 447, 500, 504], "ζ = 1/2": [33, 39, 52, 54, 61, 87, 92, 102, 119, 121, 158, 180, 194, 233, 242, 250, 280, 292, 322, 324, 442, 449, 499, 504]}, "(0, ζ, 0)": {"ζ = 0": [0, 0, 0, 31, 59, 78, 83, 85, 104, 159, 161, 195, 224, 230, 239, 248, 277, 285, 305, 331, 439, 442, 503, 504], "ζ = 1/8*": [11, 14, 26, 36, 59, 77, 82, 84, 107, 157, 163, 195, 221, 230, 239, 248, 277, 285, 304, 331, 439, 442, 503, 505], "ζ = 1/4*": [17, 28, 35, 52, 59, 77, 77, 84, 116, 157, 165, 195, 216, 228, 237, 249, 277, 284, 302, 330, 439, 442, 502, 506], "ζ = 3/8*": [20, 40, 40, 59, 62, 70, 77, 83, 129, 158, 165, 195, 214, 224, 236, 249, 278, 284, 299, 330, 439, 442, 502, 506], "ζ = 1/2": [20, 41, 47, 57, 65, 66, 77, 82, 135, 159, 165, 195, 215, 221, 235, 249, 278, 284, 298, 329, 438, 442, 501, 507]}, "(0, 0, ζ)": {"ζ = 0": [0, 0, 0, 31, 63, 77, 83, 85, 92, 159, 160, 194, 215, 224, 240, 248, 277, 284, 305, 331, 439, 442, 503, 503], "ζ = 1/8*": [4, 8, 18, 34, 63, 77, 80, 87, 92, 151, 165, 195, 215, 224, 237, 251, 278, 284, 305, 331, 439, 442, 503, 503], "ζ = 1/4*": [6, 15, 35, 40, 62, 74, 77, 88, 94, 138, 167, 199, 216, 221, 234, 256, 280, 285, 303, 332, 439, 442, 503, 504], "ζ = 3/8*": [7, 19, 47, 48, 60, 72, 75, 88, 98, 123, 169, 204, 216, 216, 233, 259, 281, 287, 300, 333, 439, 441, 503, 504], "ζ = 1/2": [7, 21, 50, 54, 57, 71, 76, 88, 104, 113, 169, 208, 212, 216, 233, 260, 281, 289, 299, 334, 439, 441, 503, 504]}}, "density_of_states": {"bin_width_cm-1": 40, "percent_of_modes": [7, 16, 15, 7, 5, 12, 6, 11, 4, 0, 1, 7, 8], "percent_imaginary": 0.1}, "mean_frequency_cm-1": null, "zero_point_energy_meV_per_atom": null, "vibrational_entropy_J_per_K_mol_atoms": null, "isochoric_heat_capacity_J_per_K_mol_atoms": null}, "structure": {"cell": {"a": 5.566, "b": 5.915, "c": 7.54, "alpha": 107.57, "beta": 92.99, "gamma": 98.62}, "sites": [["Ba", "1a", 0, 0, 0], ["Pt", "1e", 0.5, 0.5, 0], ["S", "2i", 0.1267, 0.5593, 0.1222], ["S", "2i", 0.3304, 0.5397, 0.5507], ["S", "2i", 0.448, 0.7503, 0.8179]], "relaxed_in": "r²SCAN+rVV10", "starting_structure": "a calculated one from the Alexandria database"}, "ground_state": {"method": "r²SCAN+rVV10", "program": "our DFT code", "energy_above_hull_meV_per_atom": 171, "magnetic_order": "none"}, "notes_on_the_results": {"notes": ["There are imaginary modes at 1 of the 8 wavevectors that were calculated. The lowest calculated mode is 14i cm⁻¹ at q = (0, 1/2, 1/2). It has 56% of its kinetic energy on S and 44% on Ba. S moves furthest. So the crystal would probably distort at 0 K, unless zero-point motion prevents it. Heat can make such a structure stable, which harmonic phonons can't show.", "The sums over the modes don't count as values, since they need every mode to be real. With every imaginary mode taken as a real one of the same size, the sums over the zone give a mean frequency of 213 cm⁻¹, a zero-point energy of 39.6 meV per atom, and at 298 K an entropy of 33.2 and a heat capacity of 22.2 J/(K·mol of atoms). The lowest gap in the spectrum runs from 260 to 277 cm⁻¹.", "The remaining notes are on the crystal's structure and ground state.", "Started from a learned potential's guess instead, DFT relaxes the crystal into another form, with space group P-1 and 26.86 Å³ per atom, which is 18 meV per atom lower, and which the energy above the hull doesn't count."]}, "run_times": {"this_property": ["Our DFT code, r²SCAN+rVV10 single point, 124 runs: from 4 s (8 atoms, 128 k-points) to 27 s (16 atoms, 64 k-points) on 16 vCPUs, summing to 30 min.", "Our DFT code, r²SCAN DFPT permittivity and Born charges with their ground state (8 atoms, 72 k-points, further k-points of its own for the field's response): 35 s on 16 vCPUs (Intel Xeon).", "phonopy, phonon spectrum and thermal properties from given force constants (8 atoms): 3 s on 4 vCPUs (Intel Xeon).", "phonopy, phonon density of states from given force constants (8 atoms): 2 s on 4 vCPUs (Intel Xeon).", "phonopy, phonon dispersion from given force constants (8 atoms): 1 s on 4 vCPUs (Intel Xeon).", "Together these used 8.1 vCPU-hours."]}}